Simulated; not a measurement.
{"formula": "Cs2BaPu3O12", "space_group": "P-1", "property": "magnetic ground state among collinear orders", "method": {"name": "r²SCAN+U (U = 1 eV on Pu)", "program": "dft", "known_error": "Our tests don't give its error for the magnetic order of a compound of Np or Pu, and it can choose the wrong order, or give one to a crystal that really has none."}, "notes": ["The moments are spins alone, and a site's is that within a sphere whose radius is about 0.4 of its atom's shortest bond.", "A label such as Pu2 counts that element's sites, in the structure's order.", "The values with spin–orbit coupling rest on a further run, with no atom moved and the spins started along c. All the others leave it out. A small change in an actinide's spin doesn't show that the coupling matters little.", "The moments on plutonium are the spins alone, without the orbital moment, which opposes the spin and is usually as large or larger. The real moments on plutonium, and their order, may be quite different, or they may vanish.", "With spin–orbit coupling a gap in r²SCAN+U is usually too narrow, so it needn't be nearer the real one than the gap without."], "caution": "Some of these results are doubtful; see the notes after them.", "structure": {"cell": {"a": 7.338, "b": 7.642, "c": 7.671, "alpha": 62.89, "beta": 63.43, "gamma": 63.6}, "sites": [["Cs", "2i", 0.3631, 0.3891, 0.3938], ["Ba", "1a", 0, 0, 0], ["Pu", "1b", 0, 0, 0.5], ["Pu", "1c", 0, 0.5, 0], ["Pu", "1d", 0.5, 0, 0], ["O", "2i", 0.0105, 0.6944, 0.6863], ["O", "2i", 0.1927, 0.9884, 0.5976], ["O", "2i", 0.1971, 0.5935, 0.9872], ["O", "2i", 0.2297, 0.2678, 0.8882], ["O", "2i", 0.2408, 0.8865, 0.26], ["O", "2i", 0.472, 0.8821, 0.8628]], "relaxed_in": "r²SCAN+U (U = 1 eV on Pu)", "starting_structure": "a calculated one from the Alexandria database"}, "values": {"magnetic_order": "ferrimagnetic", "kind_of_order_is_decided_in_this_method": false, "net_moment_μB_per_formula_unit": 2.0, "magnetisation_T": 0.071, "site_moments_μB": {"Pu2": -1.07, "Pu3": 1.68, "Pu1": 1.14, "O4": 0.06, "O5": -0.1, "O2": -0.06, "O3": 0.05, "O6": -0.1}, "with_spin_orbit": {"sizes_of_spin_moments_μB": {"Pu": {"from": 0.98, "to": 1.56}}, "net_spin_moment_μB_per_formula_unit": 1.91}, "without_it_on_the_same_k_points": {"sizes_of_spin_moments_μB": {"Pu": {"from": 1.07, "to": 1.68}}, "net_spin_moment_μB_per_formula_unit": 2.0}, "list_of_orders": [{"order": "spins opposed in none of the Pu1–Pu3 pairs at 3.95 Å, all of the Pu2–Pu3 pairs at 3.95 Å, all of the Pu1–Pu2 pairs at 3.99 Å, none of the Pu2–Pu3 pairs at 6.37 Å and all of the Pu1–Pu3 pairs at 6.38 Å", "energy_meV_per_magnetic_atom": -6.3}, {"order": "the ground state's order (spins opposed in none of the Pu1–Pu3 pairs at 3.95 Å, all of the Pu2–Pu3 pairs at 3.95 Å, all of the Pu1–Pu2 pairs at 3.99 Å, all of the Pu2–Pu3 pairs at 6.37 Å and none of the Pu1–Pu3 pairs at 6.38 Å)", "energy_meV_per_magnetic_atom": -5.9}, {"order": "spins opposed in none of the Pu1–Pu3 pairs at 3.95 Å, half of the Pu2–Pu3 pairs at 3.95 Å, half of the Pu1–Pu2 pairs at 3.99 Å, half of the Pu2–Pu3 pairs at 6.37 Å and all of the Pu1–Pu3 pairs at 6.38 Å", "energy_meV_per_magnetic_atom": -3.1}, {"order": "parallel spins", "energy_meV_per_magnetic_atom": 0}, {"order": "spins opposed in all of the Pu1–Pu3 pairs at 3.95 Å, none of the Pu2–Pu3 pairs at 3.95 Å, all of the Pu1–Pu2 pairs at 3.99 Å, all of the Pu2–Pu3 pairs at 6.37 Å and none of the Pu1–Pu3 pairs at 6.38 Å", "energy_meV_per_magnetic_atom": 3.8}]}, "ground_state": {"method": "r²SCAN+U", "program": "dft", "energy_above_hull_meV_per_atom": 0}, "notes_on_the_results": {"notes": ["By their coarse meshes of k-points, the list's energies can be several meV off.", "The crystal's relaxation moved far from the starting structure.", "The crystal's relaxation began in space group R-3m with 18 atoms in the primitive cell, and didn't keep that symmetry.", "The magnetic order is undecided, since the lowest states are too close to rank with confidence. One of them has opposed spins and no net moment, and the values are for another. Spins are opposed in all of the Pu2–Pu3 pairs at 3.95 Å and in all of the Pu1–Pu2 pairs at 3.99 Å.", "This is the lowest state found from 21 collinear starts. The list's distances and energies, per Pu, are from rougher runs with fewer k-points, on the structure relaxed from parallel spins. With the full k-points, and relaxed only where that promised a gain, this state lies 6.1 meV per Pu below parallel spins. Relaxing this order promised next to no gain, so its structure is the one to which the parallel start relaxed. The list leaves out further states, from −2.9 up.", "The electrons with a U may settle in several states, and this is the lowest that a search found in this cell. The orbitals with a U have less symmetry than the starting structure, and the atoms were free to follow. An order of f orbitals can distort a crystal far more here than it really does."]}}